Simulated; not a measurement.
{"property": "migration barrier of a dopant or an impurity", "host": "GaN", "host_structure": "wurtzite", "guest": "Au", "defect": "interstitial Au", "charge": 1, "unpaired_electrons": 0, "choice_of_charge": "A rough first look in r²SCAN tried the charges +3, +1 and −1, and set aside +3, for which it had no lowest form that held its carriers. This one was taken as the lowest of the rest over part of the gap. It needn't be the stable one at a given Fermi level.", "definition": "The highest point of the lowest path that was found on which the guest can travel without end in at least one direction, counted from the defect's lowest form (a form is a relaxed local minimum), at a fixed charge and spin. As for diffusion in equilibrium, the path needn't pass through that form, though a guest that starts there has to get out of it first. The guest may take a host atom's site while that atom stays beside it (within 3.3 Å for the lowest form, unless the path has a lower one, and about 4.7 Å on the way, or 0.3 Å more in the larger cell). It leaves out the energy to form the defect, and any trapping at others.", "method": "Plane-wave PAW DFT in our DFT code, on the host's r²SCAN lattice, with the supercell fixed and all atoms free. Forms were relaxed from many starts and joined by climbing-image elastic bands, in r²SCAN at 420 eV, in 96 sites with one mean-value k-point. The search then went on from its low forms and hops in 300 sites with one mean-value k-point. In all it took 94 relaxations and 84 bands in r²SCAN. r²SCAN's barrier is from single points on the deciding structures, at 520 eV with 2×2×2 k-points. HSE06's adds to each of those the change from r²SCAN to HSE06 in the 96-site cell, where both relaxed the forms and the bands. HSE06 had no search of its own. The barrier has no spin polarisation. Single points at 420 eV, with the searches' k-points, then tested the lowest form and the highest saddle against r²SCAN's triplet and, if that lay under 2.5 eV above, against a start with opposite spins. Warnings about magnetism can come from those. A charged cell has a uniform background, and no correction, which would nearly cancel in a barrier. There is no zero-point, thermal, spin–orbit or added dispersion term.", "known_errors": "Against measured barriers of interstitials, r²SCAN missed 13 in covalent semiconductors, mostly silicon, by 0.11 eV on average (at worst 0.75 too low); 5 of H, Li and He in TiO₂, SnO₂ and In₂O₃ by 0.42 eV on average (at worst 1.15 too low); and 10 loosely measured ones, most in nitrides, by 0.43 eV on average (at worst 1.15 too low). HSE06 did about as well. None was of a halogen or in HfO₂, ZrO₂ or Al₂O₃, and a measured barrier can include trapping or be along a harder direction. The search can miss a lower form or path. A second one, with other random starts and twice the effort, moved 3 of 97 barriers by over 0.1 eV. VASP, on the same structures, came within 0.02 eV of 18 r²SCAN barriers of closed-shell defects in hosts with a gap, on average, and 0.11 at worst.", "migration_barrier_eV": {"r2SCAN": 1.09, "HSE06": 1.11}, "r2SCAN_barrier_is_for_travel": "within the (0 0 1) plane", "directions": {"about": "These are r²SCAN's as relaxed, and those by extent count from form A. Directions and planes are in the conventional cell, and stand for their equivalents, which together may span more dimensions than one path does. All but the lowest had a lighter search, and so are upper bounds.", "r2SCAN_barriers_by_extent_of_travel_eV": {"within the (0 0 1) plane": 1.08, "in all three dimensions": 1.39}}, "path": {"about": "Structures and energies here are r²SCAN's as relaxed, before the final single points, and energies count from form A. A letter stands for all of a form's copies by symmetry, and a hop may be taken either way. Up to five of the lowest forms are listed, with those on the path. Other atoms than those named may lie well off their sites.", "forms": {"A": {"r2SCAN_energy_eV": 0.0, "is": "Au between the sites, with a displaced Ga atom 2.3 Å from it. Nearest to the guest are 2 N at 1.97 to 2.03 Å and 1 Ga at 2.26 Å."}, "B": {"r2SCAN_energy_eV": 0.24, "is": "Au between the sites. Nearest to the guest are 2 N at 2.01 Å and 1 Ga at 2.24 Å."}, "C": {"r2SCAN_energy_eV": 0.47, "is": "Au between the sites. Nearest to the guest are 2 N at 1.99 to 2.03 Å and 2 Ga at 2.28 to 2.40 Å."}}, "hops": [{"hop": 1, "between": ["A", "C"], "largest_moves": "Ga by 1.2 Å", "r2SCAN_energies_along_it_eV": [0.0, 0.16, 0.37, 0.66, 0.47]}, {"hop": 2, "between": ["B", "C"], "largest_moves": "Au by 1.6 Å", "r2SCAN_energies_along_it_eV": [0.22, 0.3, 0.54, 1.08, 0.9, 0.57, 0.47], "is_the_highest": true}, {"hop": 3, "between": ["A", "A"], "largest_moves": "Au by 1.4 Å", "r2SCAN_energies_along_it_eV": [0.0, 0.17, 0.52, 0.17, 0.0]}], "a_sequence_of_hops_that_repeats": [1, 2, 2, 1, 3], "at_the_highest_saddle": "Nearest to the guest are 1 N at 2.03 Å, 2 N at 2.23 to 2.27 Å, 2 Ga at 2.30 to 2.33 Å and 1 Ga at 2.54 Å."}, "r2SCAN_as_relaxed_by_sites_in_the_supercell_eV": {"96": 1.18, "300": 1.08, "96, for the larger cell's form and saddle": 1.18}, "structures": {"about": "The cells are the host's r²SCAN ones. The atoms are those within 4.5 Å of the guest, in Å from it, as r²SCAN relaxed them. The saddle needn't lie beside the lowest form.", "space_group": "P6_3mc (186)", "conventional_cell_ang": [[3.183, 0.0, 0.0], [-1.591, 2.757, 0.0], [0.0, 0.0, 5.183]], "supercell_ang": [[0.0, 0.0, 15.55], [15.915, 0.0, 0.0], [-7.957, 13.783, 0.0]], "lowest_form": ["Au 0.00 0.00 0.00", "N 0.00 -0.79 1.80", "N 0.00 1.37 -1.50", "Ga 0.00 -1.35 -1.81", "Ga 0.00 1.22 2.15", "Ga 1.64 2.07 -0.70", "Ga -1.64 2.07 -0.70", "N -1.60 2.03 1.30", "N 1.60 2.03 1.30", "N -1.77 -1.89 -1.56", "N 1.77 -1.89 -1.56", "Ga 1.64 -1.74 1.99", "Ga -1.64 -1.74 1.99", "Ga 3.16 -0.79 -0.72", "Ga -3.16 -0.79 -0.72", "N 3.16 -0.79 1.24", "N -3.16 -0.79 1.24", "Ga 0.00 1.13 -3.39", "N 3.17 1.05 -1.35", "N -3.17 1.05 -1.35", "Ga 3.17 1.06 1.90", "Ga -3.17 1.06 1.90", "N 0.00 -0.85 -3.80", "Ga 1.63 -3.63 -0.70", "Ga -1.63 -3.63 -0.70", "N 1.59 -3.54 1.24", "N -1.59 -3.54 1.24", "N 0.00 1.11 4.02", "Ga 1.81 -1.83 -3.52", "Ga -1.81 -1.83 -3.52", "N 1.61 3.88 -1.34", "N -1.61 3.88 -1.34"], "highest_saddle": ["Au 0.00 0.00 0.00", "N 1.91 -0.39 0.57", "N -2.10 0.01 0.75", "N -0.58 0.99 -1.96", "Ga -0.83 1.27 1.72", "Ga 1.85 -0.31 -1.38", "Ga -2.13 -0.01 -1.38", "Ga 1.35 -2.02 1.40", "N -0.34 -2.79 0.73", "N -0.43 2.85 0.76", "Ga -1.95 -1.87 1.39", "Ga -0.40 2.75 -1.24", "Ga -0.34 -2.78 -1.23", "N 1.32 -2.01 -1.95", "N -1.96 -1.87 -1.88", "Ga 2.99 0.91 1.39", "N -0.40 0.94 3.48", "N 3.04 0.95 -1.96", "Ga -0.36 0.89 -3.85", "N 2.83 2.72 0.73", "N 1.25 -1.87 3.32", "Ga -3.67 0.95 1.39", "Ga 1.24 3.66 1.39", "Ga 2.84 2.75 -1.23", "Ga 1.26 -0.03 3.94", "N 2.93 -2.92 0.73", "N -3.66 0.94 -1.90", "N 1.23 3.63 -1.85", "N -1.94 -1.85 3.34", "Ga 2.91 -2.90 -1.22", "N 2.84 0.90 3.32", "Ga -2.02 3.77 1.38"]}, "warnings_in_any_run_including_those_set_aside": {"cutoff_below_recommended": "The cutoff of 420 eV is below the recommended 500 eV.", "lost_moment": "An atom or the cell lost its initial magnetic moment.", "barrier_in_doubt": "The path is highest at an end point, so it has no barrier, to the accuracy of force_tolerance.", "neb_end_point": "The last end point is at least 0.128 eV higher than another geometry on the same side of the energy maximum, so the barrier from this end point is underestimated."}, "run_times": ["a first look at one charge, with several r²SCAN relaxations side by side, in our DFT code (97 atoms): 421 s on 16 vCPUs (AMD EPYC).", "a stretch of the search, which is many r²SCAN relaxations and elastic bands, in our DFT code, 5 runs (97 to 301 atoms): 1,176 to 7,025 s each on 16 vCPUs (AMD EPYC).", "r²SCAN single point, in our DFT code, 2 runs (97 atoms): 36 to 39 s each on 16 vCPUs (AMD EPYC).", "r²SCAN single point, at the higher cutoff and on the finer mesh, in our DFT code, 3 runs (301 atoms): 447 to 509 s each on 16 vCPUs (AMD EPYC).", "relaxations in r²SCAN and then in HSE06, in our DFT code (97 atoms): 114 s on 16 vCPUs (AMD EPYC).", "elastic bands in r²SCAN and then in HSE06, with their ends' relaxations, in our DFT code, 2 runs (97 atoms): 355 to 604 s each on 16 vCPUs (AMD EPYC).", "HSE06 single point, in our DFT code (97 atoms): 67 s on 16 vCPUs (AMD EPYC).", "r²SCAN single points that test a closed shell against spin-polarised states, in our DFT code, 3 runs (97 to 301 atoms): 62 to 549 s each on 16 vCPUs (AMD EPYC)."]}